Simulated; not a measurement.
{"formula": "PdPt2Au9", "space_group": "P4/mmm", "property": "optical response and colour of a metal", "method": {"name": "r²SCAN", "program": "dft", "known_error": "In our tests on 21 metals, its reflectance near 633 nm missed the measured one by 4 percentage points in the median, but by 19 to 28 in copper, TiN and AuAl₂, and in an earlier test by 38 in VN."}, "notes": ["The spectrum is that of independent particles, without local fields or spin–orbit coupling. The free electrons' damping isn't calculated, but taken as 0.1 eV. The transitions between bands are smeared by 0.1 eV, and their lifetimes, which would smooth peaks and dips, are left out.", "A reflectance is a flat surface's at normal incidence, and the colour is that of its mirror reflection in daylight. They and ε are means over polarisations. The film is free-standing and has that mean ε, and the sunlight is AM1.5G. The sphere is far smaller than the wavelength, and a value for a range is a mean over photon energy. The dip is the lowest clear local minimum from 390 to 750 nm, and its place is only rough.", "r²SCAN puts the filled d bands of Au too high, so any transitions from them begin too low, in a true metal by some tenths of an eV.", "The lowest plasmon is taken as the first energy at which ε₁ rises through zero with an ε₂ under 2, or under 5 if that zero is sharp. The strongest peak of energy loss can lie far higher. Over 8 eV ε₁ often grazes zero, so the plasmon can be many eV wide, and another zero could have counted. Its energy hasn't been tested against measurement."], "values": {"unscreened_plasma_energy_of_free_electrons_eV": 6.88, "polarisation_of_plasmon_and_onset": "none, as they are those of the mean ε", "lowest_plasmon_eV": 23.71, "interband_onset_eV": null, "reflectance_percent": {"450 nm": 54, "550 nm": 52, "633 nm": 60, "650 nm": 62}, "permittivity_at_633_nm": {"ε1": -7.2, "ε2": 14}, "dip_in_reflectance": {"wavelength_nm": 520, "reflectance_percent": 50}, "interband_ε2": {"0.5 eV": 7.1, "0.75 eV": 8.2, "1 eV": 18, "1.25 eV": 22, "1.5 eV": 21, "2 eV": 13, "3 eV": 12, "5 eV": 5.2}, "plasmonic_quality_−ε1/ε2_at_633_nm": 0.5, "colour_CIELAB": {"L*": 78, "a*": 6, "b*": 0, "C*": 6}, "sunlight_absorbed_by_an_opaque_piece_percent": 34, "daylight_through_a_10_nm_film_percent": 31, "width_of_hyperbolic_range_eV": 0.0, "absorption_of_a_small_sphere_in_water_um2_per_um3": {"400 to 700 nm": 19, "700 to 1350 nm": 5.3}, "mean_interband_ε2_from_800_to_2500_nm": 16}, "structure": {"cell": {"a": 4.072, "c": 12.227}, "sites": [["Pd", "1a", 0, 0, 0], ["Pt", "2g", 0, 0, 0.3336], ["Au", "1c", 0.5, 0.5, 0], ["Au", "2e", 0, 0.5, 0.5], ["Au", "2h", 0.5, 0.5, 0.3326], ["Au", "4i", 0, 0.5, 0.166]], "relaxed_in": "r²SCAN", "starting_structure": "a calculated one from the Alexandria database"}, "ground_state": {"method": "r²SCAN", "program": "dft", "energy_above_hull_meV_per_atom": 24, "magnetic_order": "none"}, "notes_on_the_results": {"notes": ["The mean ε₁ first rises through zero at 4.92 eV, but with an ε₂ of 5.2 that is too damped to count as a plasmon. The lowest zero that is sharp, or has little loss, is the plasmon at 23.71 eV.", "Up to 8 eV, the mean ε₂ of the transitions between bands has a local peak of 22 at 1.3 eV. It is already over 1 at 0.3 eV, the lowest energy that is looked at, so no onset is given. A clear window, in which it stays under 1 just above the plasmon, is looked for only where the plasmon lies under 5 eV.", "The absorption of a small sphere of it in water has no strong, clear peak between 0.5 and 5 eV, but rises to 69 μm² per μm³ by 5 eV. The sphere's plasmon needs ε₁ near −3.5 and a small ε₂."]}, "run_times": {"this_property": ["r²SCAN single point with independent-particle optics (12 atoms, 288 k-points, 190 bands, k·p interpolation between the k-points): 7.0 min on 4 vCPUs (Intel Xeon)."]}}